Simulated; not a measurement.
{"title": "A matched pair for the selective deposition of HfO₂: HfCl₄, with aniline as the inhibitor, on Cu(111) and on bare Al₂O₃", "precursor": "HfCl₄ [hafnium tetrachloride]", "inhibitor": "aniline", "co-reactant": "H₂O [water]", "series": ["Selective deposition: HfCl₄ [hafnium tetrachloride], after aniline, on two surfaces. The first is bare Cu(111), and the second is each member in turn"], "method": "Plane-wave PAW DFT, on periodic slabs. Learned potentials quenched any glass and proposed the poses and paths, and r²SCAN+rVV10 refined the lowest, so it gives the structures, bond lengths and charges. The other functionals' energies are single points on those structures, with hybrids only where the slab has a gap. A lower pose or path may exist, and only a few sorts of first reaction were searched. On a layer those were up to three sorts at what is left of the surface, and one attack on the inhibitor.", "known_errors": "Such calculations failed our test of whether they predict a measured selectivity. A kinetic rule, which we fixed beforehand, turned their energies into a call of growth on one surface, on the other, or with no selectivity. It was right for 22 of 50 published cases (44%), where always saying “no selectivity” is right for 25. Of the 25 selective cases it got 6 and had 3 backwards, and it called 9 of the other 25 selective. Where all the functionals agreed it was right for 19 of 38. On 24 further cases it got 11, as does that same guess. This tests the slabs, the energies and that rule together, and says nothing of any one energy's accuracy. The simpler comparisons of rates that are given here weren't tested themselves, and neither they nor the methods' agreement should be read as a forecast of whether or where a film grows. Each surface is one small, ideal patch, which is taken to stay as it is. A rate is that of the most reactive site that was found, however scarce, so a face with few such sites can seem as reactive as one with many. Steps, grain boundaries, dirt, later reactions, the precursor's decomposition in the gas and the growth of nuclei are left out, so a ratio of first steps' rates isn't a film's selectivity. This method's transition states missed our check against measurements: r²SCAN+rVV10 put 18 of 19, mostly of small molecules on silicon and metals, lower against the gas than experiments do, and was off by 0.38 eV on average (76% of their mean size, or 3.7 decades in a rate at 250 °C), and rev-vdW-DF2 by 0.30 eV (59%). A second check judged r²SCAN+rVV10's mean errors by pass marks that we fixed beforehand. Its measurements are mostly of small molecules, and its desorptions mostly of weakly bound ones, near 200 K. The 55 free-energy barriers to desorption from metals were 22% off, mostly too high, which passes, but is no better than guessing one value for all (rev-vdW-DF2 was 30% off, mostly too low, and misses). Without Au and Ag r²SCAN+rVV10's error is 32%, which would miss. The 31 on bare oxides and graphite were 18% off, which passes (rev-vdW-DF2 was 29% off, and misses). The 20 prefactors of desorption were 1.5 decades off, mostly too high, which only just passes, but is no better than guessing one value for all. The 16 free-energy barriers to a first reaction on metals were 26% off, mostly too low, which misses (rev-vdW-DF2 was 26% off, mostly too low, and misses). The 14 free-energy barriers to a layer's decomposition on metals were 51% off, mostly too high, which misses, and is no better than guessing one value for all (rev-vdW-DF2 was 50% off, and misses). The worst was four times too high, in a perfect layer that left its fragments no free site, and 3 more layers gave no value. The 10 chances that a precursor reacts at a collision were 4.2 decades off, too high in 8, which misses, and is no better than guessing one value for all (rev-vdW-DF2 was 4.0 decades off, too high in 8, and misses). About half of those references are our estimates from the dose that saturates a face, whereas the calculation is for its best site. The 12 chances that H₂ or CH₄ reacts at a collision with a metal were 1.6 decades off, too high in 12, which passes (rev-vdW-DF2 was 1.0 decades off, too high in 10, and passes). The 43 full layers' densities were 27% off, which misses. On metals the outcome was right for 42 of 43 molecules that react on heating, and 18 of 27 that leave whole, which misses. Another 5 of its slowest cases hadn't ended. No rate was checked for a precursor of Mo, Ru or Hf, on a native oxide, or for any precursor on a layer. ", "definitions": "Energies are electronic ones, in eV, with no zero-point term. A binding energy, a top and a reaction energy count from the surface and the molecule apart, and are negative where they lie lower. A reaction's top is its highest saddle, or what stands in for one, and its products may lie higher still. Its barrier is that top above the whole molecule's bound state, as it's given. No barrier was searched between that state and the gas or a path's start, so the desorption barrier is taken as the binding's size. A reaction's values are those of the site where its path was followed, and its product may lie lower at another. A table of the fastest reaction's rates takes each method's own fastest at each temperature. But on a layer each reaction's way in from the gas was followed too, and gives the top where it's the harder step. A layer's loss counts from the intact layer, with any co-reactant apart. It's that of one of the better-held molecules, so a weaker one may go sooner, and the last ones later. A method that has no value for it is given r²SCAN+rVV10's in the fates. Those and the uptakes are a freshly dosed layer's, before any co-reactant. A star marks what is bound to the surface, and ·H a molecule or ligand that has taken up a hydrogen.", "rates": {"about": "Rates are by transition-state theory, from each named method's energies on r²SCAN+rVV10's structures, with a value for each temperature. The spread is the range of the methods' logarithms. rev-vdW-DF2 and optB88-vdW are close kin, so their agreement shows little. Gases are ideal, with their translation, rigid rotation, symmetry number and spin. Calculated vibrations are r²SCAN+rVV10's harmonic ones, of the whole molecule and of the surface's light atoms that it engages. A small imaginary one counts as real, and any under 50 cm⁻¹ is raised to that. Vibrations from the clean face are r²SCAN+rVV10's harmonic ones for the same sort of state without the inhibitor, so they leave out any entropy that crowding takes. Estimated vibrations come from a rule of ours, which turns a gas's rigid motions into soft vibrations and is fitted to calculated ones, so their prefactors are only typical ones. On 919 calculated states, most of them outside that fit, it misses the free energy's thermal part by 12% on average (about 13-fold in a rate at 280 °C), and by far more with bulky ligands, so it's shifted to match a like calculated state where there is one. Every site is taken to cover 0.2 nm², to match the calculated one, to ignore its neighbours and to trap each molecule that strikes it while it's empty. Desorption follows from that by detailed balance. “At once” marks a constant over kT/h, about 10¹³ s⁻¹, where this theory fails and no spread is given. A reaction's rate is how fast an unreacted site is converted for good, if that were its only reaction. A product can fall back until its by-product leaves, or until a further step uses it up, which is assumed to take a second. Only the time that a site spends unreacted is counted, so a rate can exceed that step's. A layer's group that leaves as a molecule counts as lost only once it's in the gas. An H atom that splits off an arriving molecule on a metal is assumed not to return. The rate includes the wait for a molecule, so it can't exceed the collisions, and methods that all reach that limit may still differ on the barrier. Tunnelling, other conformers and a weakly bound molecule's free gliding are left out, so the spread isn't the whole error. These are single steps on an ideal face, and not rates of growth.", "celsius": [150, 250, 350], "pressures_Pa": {"precursor": 10, "inhibitor": 100, "co-reactant": 100}}, "surfaces": {"Cu(111)": {"is": "bare Cu(111)", "work_function_eV": {"r²SCAN+rVV10": 4.93}}, "bare Al₂O₃": {"is": "bare amorphous Al₂O₃", "note": "This is one patch of 1.1 nm² of one glass, whose sites differ from each other and from other patches'.", "slab's_band_edges_from_the_vacuum_eV": {"r²SCAN+rVV10": {"highest_filled": -7.2, "lowest_empty": -2.87}, "HSE06-D3(BJ)": {"highest_filled": -8.03, "lowest_empty": -2.64}}}}, "precursor_on_the_clean_surfaces": {"Cu(111)": {"cell": "0.88 nm², 64 atoms before the gas, 4×4 k-points and 510 eV", "whole_molecule": {"held_by": "4 bonds between its Hf and the face's Cu and 3 bonds between its Cl and the face's Cu", "shortest_distances_Å": {"its Hf to the face's Cu": 2.51, "its Cl to the face's Cu": 2.43}, "its_most_stretched_bond": "Hf–Cl, by 8%", "bader_charge_of_the_bound_molecule_e": -0.3, "binding_energy_eV": {"r²SCAN+rVV10": -1.24, "rev-vdW-DF2": -0.72, "optB88-vdW": -0.78, "spread": "0.52 eV (42%)"}, "vibrations": "calculated", "desorption": {"log10_prefactor_per_second_at_250_C": 16.5, "log10_rate_constant_per_second": {"r²SCAN+rVV10": [3.0, 5.6, 7.4], "rev-vdW-DF2": [9.2, 10.6, 11.6], "optB88-vdW": [8.5, 10.1, 11.1], "spread": [6.2, 5.0, 4.2]}}}, "fastest_reaction_by_r²SCAN+rVV10_at_250_C": {"equation": "HfCl₄ → HfCl₃* + Cl*", "doubts": ["Some of these results are doubtful; see the notes after them."], "sort": "scission of its Hf–Cl bond", "lengths_at_its_top_Å": {"Hf–Cl, parting": 2.95}, "bader_charge_of_the_gas's_atoms_at_its_end_e": -0.21, "reaction_energy_eV": {"r²SCAN+rVV10": -1.19, "rev-vdW-DF2": -0.71, "optB88-vdW": -0.77, "spread": "0.48 eV (40%)"}, "vibrations": "calculated", "log10_prefactor_per_second_at_250_C": 12.8, "notes_on_the_results": {"doubts": ["By r²SCAN+rVV10 at 250 °C its product mostly falls back, so its rate rests on the assumed further step, and would be higher if that is quicker, as when its parts move apart on the metal or one of them desorbs."]}}}, "bare Al₂O₃": {"whole_molecule": {"held_by": "2 bonds between its Hf and the face's O and 2 bonds between its Cl and the face's Al", "shortest_distances_Å": {"its Hf to the face's O": 2.13, "its Cl to the face's Al": 2.25}, "its_most_stretched_bond": "Hf–Cl, by 12%", "bader_charge_of_the_bound_molecule_e": -0.22, "binding_energy_eV": {"r²SCAN+rVV10": -3.08, "rev-vdW-DF2": -2.72, "optB88-vdW": -2.88, "HSE06-D3(BJ)": -3.25, "ωB97M-V": -3.14, "spread": "0.53 eV (17%)"}, "vibrations": "calculated", "desorption": {"log10_prefactor_per_second_at_250_C": 17.7, "log10_rate_constant_per_second": {"r²SCAN+rVV10": [-17.7, -10.9, -6.4], "rev-vdW-DF2": [-13.5, -3.5], "optB88-vdW": [-15.4, -9.0, -4.8], "HSE06-D3(BJ)": [-19.7, -12.5, -7.7], "ωB97M-V": [-18.4, -11.5, -6.8]}}}, "fastest_reaction_by_r²SCAN+rVV10_at_250_C": {"equation": "HfCl₄ → HfCl₃* + Cl* (one of its paths)", "doubts": ["Its top is the highest structure on the lowest way through all that DFT's search calculated, and may be no true saddle.", "Some of these results are doubtful; see the notes after them."], "sort": "a reaction in which its Hf–Cl bond parts", "lengths_at_its_top_Å": {"Hf–Cl, parting": 2.82}, "bader_charge_of_the_gas's_atoms_at_its_end_e": -0.28, "reaction_energy_eV": {"r²SCAN+rVV10": -3.25, "rev-vdW-DF2": -2.87, "optB88-vdW": -3.05, "HSE06-D3(BJ)": -3.43, "ωB97M-V": -3.32, "spread": "0.56 eV (17%)"}, "vibrations": "calculated", "log10_prefactor_per_second_at_250_C": 12.2, "notes_on_the_results": {"doubts": ["An approximate top stands in for its transition state, so its rate is rough. By r²SCAN+rVV10 at 250 °C its product mostly falls back, so its rate rests on the assumed further step, and would be higher if that is quicker."]}}, "other_reactions": [{"equation": "HfCl₄ → HfCl₃* + Cl* (one of its paths)", "doubts": ["Its top is the highest structure on the lowest way through all that DFT's search calculated, and may be no true saddle."], "r²SCAN+rVV10": {"reaction_energy_eV": -3.25}, "notes_on_the_results": {"doubts": ["At 250 °C its product mostly falls back."]}}]}}, "inhibitor_on_the_clean_surfaces": {"Cu(111)": {"cell": "0.88 nm², 64 atoms before the gas, 4×4 k-points and 510 eV", "whole_molecule": {"held_by": "1 bond between its N and the face's Cu", "shortest_distances_Å": {"its N to the face's Cu": 2.21}, "bader_charge_of_the_bound_molecule_e": 0.06, "binding_energy_eV": {"r²SCAN+rVV10": -1.18, "rev-vdW-DF2": -0.86, "optB88-vdW": -0.96, "spread": "0.32 eV (27%)"}, "vibrations": "calculated", "desorption": {"log10_prefactor_per_second_at_250_C": 17.2, "log10_rate_constant_per_second": {"r²SCAN+rVV10": [4.3, 6.8, 8.4], "rev-vdW-DF2": [8.1, 9.8, 11.0], "optB88-vdW": [6.9, 8.9, 10.2], "spread": [3.8, 3.0, 2.6]}}}, "fastest_reaction_by_r²SCAN+rVV10_at_250_C": {"equation": "aniline → NHPh* + H*, by N–H scission", "doubts": ["Some of these results are doubtful; see the notes after them."], "sort": "scission of its N–H bond", "lengths_at_its_top_Å": {"N–H, parting": 1.62}, "bader_charge_of_the_gas's_atoms_at_its_end_e": -0.78, "reaction_energy_eV": {"r²SCAN+rVV10": -0.78, "rev-vdW-DF2": -0.26, "optB88-vdW": -0.29, "spread": "0.52 eV (67%)"}, "vibrations": "calculated", "log10_prefactor_per_second_at_250_C": 12.5, "notes_on_the_results": {"doubts": ["By r²SCAN+rVV10 at 250 °C its H could return within a second, so its rate holds only if that H is carried off.", "Its reaction energy is that of a lower form of the product, to which no way was calculated."]}}, "other_reactions": [{"equation": "aniline → C₆H₆N* + H*, by C–H scission", "r²SCAN+rVV10": {"reaction_energy_eV": -0.48}}]}, "bare Al₂O₃": {"whole_molecule": {"held_by": "1 bond between its N and the face's Al", "shortest_distances_Å": {"its N to the face's Al": 2.03}, "its_most_stretched_bond": "N–C, by 4%", "bader_charge_of_the_bound_molecule_e": 0.03, "binding_energy_eV": {"r²SCAN+rVV10": -1.79, "rev-vdW-DF2": -1.62, "optB88-vdW": -1.82, "HSE06-D3(BJ)": -1.87, "ωB97M-V": -1.88, "spread": "0.26 eV (15%)"}, "vibrations": "calculated", "desorption": {"log10_prefactor_per_second_at_250_C": 18.0, "log10_rate_constant_per_second": {"r²SCAN+rVV10": [-1.8, 2.0, 4.6], "rev-vdW-DF2": [0.3, 3.7, 6.0], "optB88-vdW": [-2.1, 1.8, 4.4], "HSE06-D3(BJ)": [-2.7, 1.3, 3.9], "ωB97M-V": [-2.8, 1.2, 3.9], "spread": [3.1, 2.5, 2.1]}}}, "fastest_reaction_by_r²SCAN+rVV10_at_250_C": {"equation": "aniline → NHPh* + H*, by N–H scission", "doubts": ["Some of these results are doubtful; see the notes after them."], "sort": "scission of its N–H bond", "lengths_at_its_top_Å": {"N–H, parting": 1.31, "H–O, forming": 1.25, "N–Al, forming": 1.93}, "bader_charge_of_the_gas's_atoms_at_its_end_e": -0.22, "reaction_energy_eV": {"r²SCAN+rVV10": -1.78, "rev-vdW-DF2": -1.56, "optB88-vdW": -1.73, "HSE06-D3(BJ)": -1.88, "ωB97M-V": -1.82, "spread": "0.32 eV (18%)"}, "vibrations": "calculated", "log10_prefactor_per_second_at_250_C": 13.2, "notes_on_the_results": {"doubts": ["By r²SCAN+rVV10 at 250 °C its product mostly falls back, so its rate rests on the assumed further step, and would be higher if that is quicker."]}}}}, "inhibitor_layers": {"Cu(111)": {"form": "a layer of C₆H₆N from aniline, held by N–Cu bonds (aniline → C₆H₆N* + ½ H₂)", "height_Å": 6.4, "bonds_to_the_face": {"N–Cu": {"for_each_molecule": 2.0, "mean_Å": 2.04}}, "share_of_the_face_hidden_from_above": 1.0, "widest_opening_from_above_Å": 0.1, "widest_opening_with_one_missing_Å": 1.8, "energy_of_adding_the_first_eV": {"r²SCAN+rVV10": -0.46, "rev-vdW-DF2": -0.1, "optB88-vdW": -0.18, "spread": "0.36 eV (78%)"}, "loss_by_H₂O": {"equation": "C₆H₆N* + H₂O → aniline + OH*", "doubts": ["Some of these results are doubtful; see the notes after them."], "reaction_energy_with_the_by_product_in_the_gas_eV": {"r²SCAN+rVV10": 0.24, "rev-vdW-DF2": 0.18, "optB88-vdW": 0.34, "spread": "0.16 eV (67%)"}, "the_same_with_the_product_settled_to_a_lower_form_which_the_rates_do_not_use_eV": {"r²SCAN+rVV10": 0.1, "rev-vdW-DF2": 0.03, "optB88-vdW": 0.17, "spread": "0.14 eV (140%)"}, "vibrations": "calculated", "log10_rate_per_molecule_per_second": {"r²SCAN+rVV10": [0.7, 0.9, 1.0], "rev-vdW-DF2": [-0.9, -0.4, 0.0], "optB88-vdW": [-0.5, 0.0, 0.3], "spread": [1.6, 1.3, 1.0]}, "notes_on_the_results": {"doubts": ["The layer is crowded, in that its weakest molecule gains 0.6 eV less than a lone one in r²SCAN+rVV10. Any one molecule's loss can relieve that, so a fast loss may only thin the layer."]}}, "notes_on_the_results": {"doubts": ["At 200 °C, with the inhibitor at 100 Pa and what it gives off at 0.1 Pa, this layer's free energy is about 1.2 eV a cell above that of the clean face, by r²SCAN+rVV10 and a lone molecule's thermal terms. So it would fill only with more of the inhibitor, or less of that gas."]}}, "bare Al₂O₃": {"form": "a layer of C₆H₆N and H from aniline, held by N–Al bonds (aniline → C₆H₆N* + H*)", "molecules_in_the_cell": 3, "molecules_per_nm2": 2.7, "height_Å": 5.5, "bonds_to_the_face": {"N–Al": {"for_each_molecule": 1.3, "mean_Å": 1.94}}, "hydrogen_bonds": {"the face's O–H to its N": {"for_each_molecule": 0.3, "mean_Å": 1.8}, "its N–H to the face's O": {"for_each_molecule": 0.3, "mean_Å": 2.03}}, "share_of_the_face_hidden_from_above": 0.68, "widest_opening_from_above_Å": 4.4, "widest_opening_with_one_missing_Å": 6.0, "face's_protons_left_in_the_cell": {"O–H": 3}, "energy_of_adding_the_first_eV": {"r²SCAN+rVV10": -1.95, "rev-vdW-DF2": -1.81, "optB88-vdW": -1.91, "HSE06-D3(BJ)": -1.99, "ωB97M-V": -2.02, "spread": "0.21 eV (11%)"}}}, "precursor_on_a_full_layer": {"bare Al₂O₃": {"note": "These take the layer as given, though r²SCAN+rVV10 doesn't show it to stay at 250 or 350 °C.", "whole_molecule": {"held_by": "bonding of its Hf to an inhibitor's N and hydrogen bonding of its Cl to an inhibitor's H", "shortest_distances_Å": {"its Cl to an inhibitor's H": 2.27, "its Hf to an inhibitor's N": 2.3}, "height_of_its_Hf_above_the_undisturbed_layer's_highest_heavy_atom_Å": -0.9, "bader_charge_of_the_bound_molecule_e": -0.12, "binding_energy_eV": {"r²SCAN+rVV10": -1.24, "rev-vdW-DF2": -1.04, "optB88-vdW": -1.36, "HSE06-D3(BJ)": -1.48, "ωB97M-V": -1.5, "spread": "0.46 eV (37%)"}, "vibrations": "estimated", "desorption": {"log10_prefactor_per_second_at_250_C": 18.6, "log10_rate_constant_per_second": {"r²SCAN+rVV10": [4.5, 7.2, 9.0], "rev-vdW-DF2": [6.9, 9.2, 10.7], "optB88-vdW": [3.1, 6.0, 8.0], "HSE06-D3(BJ)": [1.7, 4.9, 7.1], "ωB97M-V": [1.5, 4.7, 6.9], "spread": [5.4, 4.5, 3.8]}}}, "other_reactions": [{"equation": "HfCl₄ → HfCl₃* + Cl*", "doubts": ["Some of these results are doubtful; see the notes after them."], "r²SCAN+rVV10": {"reaction_energy_eV": -0.31}, "notes_on_the_results": {"doubts": ["At 250 °C its product mostly falls back.", "Other bonds changed too, or an inhibitor was pushed up, and the energies include that."]}}, {"equation": "HfCl₄ → HfCl₃* + Cl*", "doubts": ["Some of these results are doubtful; see the notes after them."], "r²SCAN+rVV10": {"reaction_energy_eV": -0.26}, "notes_on_the_results": {"doubts": ["No barrier was found.", "At 250 °C its product mostly falls back.", "That nothing hinders its way from the gas is the learned potential's finding alone.", "Other bonds changed too, or an inhibitor was pushed up, and the energies include that."]}}]}}, "precursor_on_a_layer_with_one_molecule_missing": {"Cu(111)": {"note": "These take the layer as given, though r²SCAN+rVV10 doesn't show it to stay at 350 °C.", "cell": "1.48 nm², with 199 atoms in the slab and its layer, 2×2 k-points and a cutoff of 510 eV", "not_searched": ["The products of scission of its Hf–Cl bond didn't keep their bonds as DFT relaxed them."], "whole_molecule": {"held_by": "no bond or hydrogen bond, going by distances", "shortest_distances_Å": {"its Hf to an inhibitor's H": 3.23}, "height_of_its_Hf_above_the_undisturbed_layer's_highest_heavy_atom_Å": 3.1, "bader_charge_of_the_bound_molecule_e": -0.01, "binding_energy_eV": {"r²SCAN+rVV10": -0.38, "rev-vdW-DF2": -0.32, "optB88-vdW": -0.5, "spread": "0.18 eV (47%)"}, "vibrations": "estimated", "desorption": {"log10_rate_constant_per_second": {"r²SCAN+rVV10": ["at once", "at once", "at once"], "rev-vdW-DF2": ["at once", "at once", "at once"], "optB88-vdW": [11.8, 12.8, "at once"]}}}}, "bare Al₂O₃": {"note": "These take the layer as given, though r²SCAN+rVV10 doesn't show it to stay at 250 or 350 °C.", "whole_molecule": {"held_by": "bonding of its Hf to the face's O and hydrogen bonding of its Cl to an inhibitor's H", "shortest_distances_Å": {"its Cl to an inhibitor's H": 2.45, "its Hf to the face's O": 2.16}, "height_of_its_Hf_above_the_undisturbed_layer's_highest_heavy_atom_Å": -3.1, "bader_charge_of_the_bound_molecule_e": -0.08, "binding_energy_eV": {"r²SCAN+rVV10": -1.81, "rev-vdW-DF2": -1.55, "optB88-vdW": -1.86, "HSE06-D3(BJ)": -2.1, "ωB97M-V": -2.04, "spread": "0.55 eV (30%)"}, "vibrations": "estimated", "desorption": {"log10_prefactor_per_second_at_250_C": 18.0, "log10_rate_constant_per_second": {"r²SCAN+rVV10": [-2.8, 1.2, 3.9], "rev-vdW-DF2": [0.3, 3.7, 6.0], "optB88-vdW": [-3.4, 0.7, 3.5], "HSE06-D3(BJ)": [-6.3, -1.6, 1.5], "ωB97M-V": [-5.5, -1.0, 2.1], "spread": [6.6, 5.3, 4.5]}}}, "fastest_reaction_by_r²SCAN+rVV10_at_250_C": {"equation": "HfCl₄ → HfCl₃* + Cl*", "doubts": ["Some of these results are doubtful; see the notes after them."], "sort": "a reaction in which its Hf–Cl bond parts", "lengths_at_its_top_Å": {"Hf–Cl, parting": 3.73}, "reaction_energy_eV": {"r²SCAN+rVV10": -1.79, "rev-vdW-DF2": -1.45, "optB88-vdW": -1.68, "HSE06-D3(BJ)": -2.11, "ωB97M-V": -2.06, "spread": "0.66 eV (37%)"}, "vibrations": "calculated and from the clean face and estimated", "log10_prefactor_per_second_at_250_C": 13.1, "notes_on_the_results": {"doubts": ["By r²SCAN+rVV10 at 250 °C its product mostly falls back, so its rate rests on the assumed further step, and would be higher if that is quicker.", "Other bonds changed too, or an inhibitor was pushed up, and the energies include that."]}}, "other_reactions": [{"equation": "HfCl₄ → HfCl₃* + Cl*", "doubts": ["Some of these results are doubtful; see the notes after them."], "r²SCAN+rVV10": {"reaction_energy_eV": -1.79}, "notes_on_the_results": {"doubts": ["At 250 °C its product mostly falls back.", "Other bonds changed too, or an inhibitor was pushed up, and the energies include that."]}}]}}}